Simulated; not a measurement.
{"material": "amorphous SiO₂/largely crystalline HfO₂ with an oxide layer of 50% Li and 50% Sr", "family": "dipole layers between amorphous silica and largely crystalline hafnia", "design": {"dopant": "Sr", "codopant": "Li", "share": 50}, "added_cations_1e14_per_cm2": {"Li": 3.63, "Sr": 3.63}, "method": "Learned potentials made this structure. NEP89 quenched the two films, and PET-MAD relaxed them, and then, with every mass set to 25 u, melted the middle of the stack at 5000 K, held it at 3200 K for 4.5 ps, cooled it to 1400 K in 9 ps and then to 100 K, and relaxed it. r²SCAN at 500 eV (PAW, Γ point, dipole correction) then relaxed it for up to 12 steps, towards 0.12 eV/Å. Atoms tagged 0 stayed where the potentials put them, and those tagged 2 moved as one body. The undoped stacks' and crystalline oxides' values were calculated beforehand in the DFT code, with the same PAW files. A threshold shift is the vacuum step of a blank, which is the same stack with a layer of HfO₂, less this stack's.", "check_against_measurements": "This method missed its check: for six elements, differences between mean shifts were 0.32 V off, where 0.25 was allowed and predicting no change gives 0.44. That supports a large change's direction, and not its size. The other quantities are unchecked. No measured shift was compared for Li. Measured with Sr alone, in other stacks: the most negative of five caps of unknown dose (Kirsch et al., Applied Physics Letters, 2008), whose shifts were 0.25 to 0.6 V in size (Sivasubramani et al., VLSI Symposium 2007).", "limits": "There is no silicon channel, gate metal or fixed charge, and the layer was put at the interface by hand. The potentials have no explicit long-range electrostatics. PET-MAD's energies favour large dipoles more than r²SCAN's do, so it probably exaggerates differences between layers. The slab's free faces can set its gap. The melt's height is fixed by an assumed volume for each oxide, which the added thickness mostly repeats.", "note": "This is one small glass. Its step scatters from glass to glass by 0.6 to 1.2 V, depending on the layer, so only the mean of many is a prediction. A state's shares are as the DFT code divides it among the atoms, and another division would give other shares.", "zero_of_the_shifts": "The blank only adds HfO₂ to HfO₂, which should shift nothing, yet its vacuum step lies 0.26 ± 0.05 V from that of the stack with no layer, for an unknown cause. So the zero of these shifts is unsure by about that much, and those from the blank were mostly more negative than the measured ones.", "threshold_shift_of_all_cells_V": {"mean": -0.884, "standard_error": 0.082, "cells": 128, "mean_from_the_stack_with_no_layer": -0.619}, "r2SCAN": {"vacuum_step_hafnia_less_silica_eV": 0.516, "slab_gap_eV": 3.623, "highest_filled_state_shares": {"Si": 0.0, "O": 0.95, "Hf": 0.05, "Sr": 0.0, "Li": 0.0}, "lowest_empty_state_shares": {"Si": 0.32, "O": 0.65, "Hf": 0.0, "Sr": 0.01, "Li": 0.02}, "threshold_shift_V": -2.142, "largest_force_left_eV_per_angstrom": 0.09, "dopants": {"Li": {"effective_coordination_number": 3.37, "oxygen_bond_angstrom": 2.0, "share_of_its_oxygens_on_Si": 0.93, "share_of_its_oxygens_on_Hf": 0.27}, "Sr": {"effective_coordination_number": 5.09, "oxygen_bond_angstrom": 2.554, "share_of_its_oxygens_on_Si": 0.71, "share_of_its_oxygens_on_Hf": 0.57}}, "Si_O_Si_bridges": 41, "oxygens_on_one_Si": 14, "O_O_bonds": 0}, "structure_from_the_learned_potentials": {"cell_angstrom": [10.5, 10.5, 28.0], "elements": "Si Si O O Si O O Si O Si Si Si O O O O Si Si O O O O Si O O O O O Si O Si O O O O O Si O Si O Si O O O O O O O O O Si O Si Si Si Si O Si O O O O O Si Si O O O O O O Si O O O O O O Hf O O O O O Hf O O Hf O Hf O O Hf O O O Hf Hf O Hf Hf O O Hf O O O O Hf Hf O Hf Hf Hf O O O O Hf O O O O O O O Hf O Hf Hf O O Hf O O O O Hf Hf Hf O Hf O O Sr Sr O Li O Sr Li O O O O Sr Li Li", "tags": "10011110111001011101001010100101101010011100011111101000111000010011101011221221211222222111112112122221121222212121111222111111212221212121112211111111111111", "positions_angstrom": [[6.694, 6.41, 11.715], [10.06, 7.42, 6.263], [2.42, 7.739, 7.401], [3.236, 8.102, 9.774], [8.692, 2.337, 11.368], [0.829, 3.652, 9.396], [1.325, 8.02, 11.841], [6.4, 3.985, 6.809], [5.551, 10.204, 10.546], [8.768, 2.862, 14.582], [5.115, 4.305, 13.695], [7.18, 6.887, 5.956], [9.618, 8.591, 7.315], [2.126, 2.328, 12.684], [2.889, 2.609, 8.325], [0.781, 9.09, 9.565], [1.668, 4.792, 10.249], [6.99, 4.175, 9.619], [6.654, 5.325, 5.866], [1.233, 6.322, 9.88], [2.307, 5.9, 5.605], [6.117, 7.909, 5.226], [7.112, 9.452, 14.398], [0.992, 3.598, 6.799], [3.316, 4.396, 10.081], [8.722, 7.001, 5.397], [4.086, 9.567, 12.858], [6.251, 1.048, 8.373], [8.091, 9.01, 7.679], [8.748, 9.283, 14.259], [3.432, 8.661, 8.251], [1.931, 0.754, 10.565], [9.803, 4.029, 14.929], [0.709, 1.144, 8.247], [6.685, 5.668, 10.237], [4.889, 4.062, 7.379], [1.682, 7.829, 10.333], [2.571, 5.163, 8.08], [4.986, 8.916, 5.851], [0.639, 0.1, 12.864], [1.491, 0.016, 9.172], [10.261, 1.963, 11.268], [0.806, 8.001, 5.359], [0.138, 6.085, 7.024], [6.625, 2.439, 6.228], [3.695, 4.649, 12.875], [7.835, 1.075, 10.716], [8.126, 6.863, 12.23], [9.246, 1.427, 15.109], [8.274, 3.591, 10.448], [5.401, 9.266, 12.001], [2.778, 10.134, 8.244], [1.111, 1.303, 11.898], [1.266, 2.675, 8.134], [3.678, 4.028, 8.445], [6.469, 0.862, 6.748], [5.65, 7.685, 11.612], [2.208, 3.97, 13.057], [5.636, 3.298, 9.815], [7.447, 4.266, 8.008], [7.717, 10.283, 6.692], [4.834, 8.659, 7.457], [3.55, 8.438, 5.164], [6.86, 0.24, 9.732], [1.484, 5.181, 6.854], [7.299, 7.582, 7.442], [1.343, 4.615, 11.834], [7.822, 9.509, 9.208], [5.16, 2.723, 13.495], [5.354, 0.035, 5.823], [6.758, 9.784, 12.778], [2.321, 7.546, 5.786], [10.483, 9.738, 16.927], [7.652, 2.56, 17.318], [3.633, 4.318, 22.785], [6.078, 7.812, 22.832], [7.801, 0.782, 19.152], [6.398, 6.061, 21.02], [7.515, 0.813, 21.3], [10.437, 6.34, 16.016], [3.677, 6.057, 20.824], [7.498, 5.694, 17.0], [2.388, 7.756, 19.239], [8.932, 9.56, 20.823], [7.515, 4.312, 21.306], [8.886, 7.813, 22.781], [3.632, 0.813, 22.775], [2.266, 7.81, 21.302], [6.073, 0.808, 22.825], [0.808, 4.574, 16.28], [2.325, 6.129, 16.96], [10.126, 7.633, 18.306], [9.021, 9.468, 18.588], [5.037, 2.279, 16.988], [8.879, 0.815, 22.777], [10.089, 4.264, 17.954], [1.034, 7.859, 16.808], [10.18, 6.06, 22.409], [7.79, 7.811, 19.206], [2.266, 4.312, 21.306], [4.931, 9.558, 22.404], [6.397, 2.563, 21.018], [1.152, 9.561, 21.022], [6.313, 4.049, 16.773], [1.876, 4.195, 14.587], [6.077, 4.308, 22.836], [1.55, 0.9, 15.448], [8.925, 2.566, 20.824], [4.929, 6.059, 22.412], [2.263, 0.812, 21.305], [3.676, 2.568, 20.826], [8.696, 6.09, 18.577], [7.518, 7.81, 21.306], [3.629, 2.791, 18.519], [1.147, 6.06, 21.015], [2.587, 9.45, 17.152], [4.829, 4.561, 18.159], [7.831, 9.635, 17.091], [9.031, 2.67, 18.75], [8.884, 4.318, 22.782], [3.679, 9.558, 20.82], [1.146, 2.561, 21.015], [2.737, 0.857, 19.061], [4.663, 7.575, 17.98], [2.09, 2.755, 17.243], [10.322, 1.11, 18.582], [1.436, 0.763, 17.448], [8.38, 2.553, 12.936], [10.178, 9.56, 22.411], [3.483, 6.067, 18.685], [0.828, 7.808, 22.832], [0.822, 0.812, 22.833], [4.928, 2.561, 22.411], [6.403, 0.262, 15.146], [0.826, 4.308, 22.832], [7.797, 4.333, 19.269], [3.635, 7.811, 22.774], [3.825, 9.274, 18.71], [10.177, 2.561, 22.409], [10.49, 10.281, 14.874], [5.265, 10.485, 18.312], [6.676, 0.736, 17.254], [6.402, 9.559, 21.012], [8.925, 6.063, 20.823], [4.443, 7.27, 15.58], [3.834, 1.044, 14.596], [6.488, 8.039, 14.805], [2.153, 8.923, 13.154], [1.181, 8.578, 14.901], [9.422, 8.818, 11.819], [4.745, 4.261, 11.21], [2.497, 4.333, 19.246], [5.152, 4.918, 15.201], [6.116, 5.222, 12.731], [7.298, 3.435, 14.987], [8.34, 6.28, 14.716], [4.542, 1.658, 9.543], [6.671, 1.813, 13.86]]}, "structure_after_r2SCAN": {"cell_angstrom": [10.5, 10.5, 28.0], "elements": "Si Si O O Si O O Si O Si Si Si O O O O Si Si O O O O Si O O O O O Si O Si O O O O O Si O Si O Si O O O O O O O O O Si O Si Si Si Si O Si O O O O O Si Si O O O O O O Si O O O O O O Hf O O O O O Hf O O Hf O Hf O O Hf O O O Hf Hf O Hf Hf O O Hf O O O O Hf Hf O Hf Hf Hf O O O O Hf O O O O O O O Hf O Hf Hf O O Hf O O O O Hf Hf Hf O Hf O O Sr Sr O Li O Sr Li O O O O Sr Li Li", "tags": "10011110111001011101001010100101101010011100011111101000111000010011101011221221211222222111112112122221121222212121111222111111212221212121112211111111111111", "positions_angstrom": [[6.769, 6.453, 11.606], [10.06, 7.42, 6.263], [2.42, 7.739, 7.401], [3.253, 8.101, 9.767], [8.784, 2.344, 11.269], [0.837, 3.682, 9.375], [1.352, 8.014, 11.836], [6.4, 3.985, 6.809], [5.546, 10.257, 10.52], [8.927, 2.87, 14.476], [5.248, 4.318, 13.585], [7.18, 6.887, 5.956], [9.618, 8.591, 7.315], [2.208, 2.37, 12.552], [2.889, 2.609, 8.325], [0.795, 9.111, 9.571], [1.68, 4.827, 10.216], [7.015, 4.173, 9.611], [6.654, 5.325, 5.866], [1.24, 6.351, 9.836], [2.307, 5.9, 5.605], [6.117, 7.909, 5.226], [7.249, 9.438, 14.231], [0.992, 3.598, 6.799], [3.33, 4.413, 10.061], [8.722, 7.001, 5.397], [4.198, 9.541, 12.858], [6.251, 1.048, 8.373], [8.091, 9.01, 7.679], [8.878, 9.257, 14.067], [3.432, 8.661, 8.251], [2.038, 0.766, 10.519], [10.027, 3.986, 14.802], [0.709, 1.144, 8.247], [6.679, 5.686, 10.142], [4.889, 4.062, 7.379], [1.702, 7.84, 10.33], [2.571, 5.163, 8.08], [4.986, 8.916, 5.851], [0.698, 0.113, 12.758], [1.511, 0.027, 9.164], [10.342, 1.938, 11.116], [0.806, 8.001, 5.359], [0.138, 6.085, 7.024], [6.625, 2.439, 6.228], [3.827, 4.672, 12.738], [7.889, 1.106, 10.63], [8.224, 6.909, 12.026], [9.321, 1.401, 14.991], [8.334, 3.624, 10.4], [5.475, 9.267, 11.944], [2.778, 10.134, 8.244], [1.18, 1.324, 11.827], [1.266, 2.675, 8.134], [3.678, 4.028, 8.445], [6.469, 0.862, 6.748], [5.694, 7.699, 11.499], [2.343, 3.994, 12.947], [5.667, 3.304, 9.839], [7.447, 4.266, 8.008], [7.717, 10.283, 6.692], [4.834, 8.659, 7.457], [3.55, 8.438, 5.164], [6.869, 0.263, 9.71], [1.484, 5.181, 6.854], [7.299, 7.582, 7.442], [1.395, 4.676, 11.807], [7.816, 9.506, 9.204], [5.276, 2.738, 13.379], [5.354, 0.035, 5.823], [6.893, 9.758, 12.602], [2.321, 7.546, 5.786], [10.702, 9.745, 16.832], [7.88, 2.587, 17.036], [3.814, 4.339, 22.489], [6.26, 7.833, 22.536], [8.014, 0.792, 18.86], [6.579, 6.081, 20.724], [7.696, 0.833, 21.004], [10.586, 6.348, 15.972], [3.858, 6.078, 20.528], [7.736, 5.751, 16.718], [2.552, 7.785, 18.894], [9.113, 9.581, 20.527], [7.697, 4.332, 21.01], [9.067, 7.833, 22.485], [3.813, 0.834, 22.479], [2.448, 7.83, 21.006], [6.254, 0.829, 22.529], [1.029, 4.602, 16.154], [2.538, 6.127, 16.701], [10.342, 7.662, 18.186], [9.163, 9.432, 18.347], [5.266, 2.295, 16.776], [9.061, 0.835, 22.481], [10.304, 4.304, 17.804], [1.263, 7.868, 16.725], [10.361, 6.081, 22.113], [7.956, 7.811, 18.902], [2.448, 4.332, 21.01], [5.113, 9.579, 22.108], [6.578, 2.583, 20.722], [1.333, 9.582, 20.726], [6.556, 4.112, 16.631], [2.094, 4.208, 14.482], [6.258, 4.328, 22.54], [1.629, 0.923, 15.231], [9.107, 2.586, 20.528], [5.11, 6.08, 22.116], [2.444, 0.833, 21.008], [3.858, 2.589, 20.53], [8.934, 6.095, 18.29], [7.699, 7.831, 21.01], [3.857, 2.816, 18.286], [1.329, 6.08, 20.719], [2.854, 9.514, 16.834], [5.054, 4.571, 17.984], [8.055, 9.648, 16.781], [9.223, 2.698, 18.491], [9.065, 4.339, 22.486], [3.861, 9.579, 20.524], [1.328, 2.582, 20.719], [2.967, 0.868, 18.804], [4.855, 7.584, 17.68], [2.361, 2.75, 16.965], [10.573, 1.255, 18.33], [1.643, 0.804, 17.235], [8.535, 2.532, 12.835], [10.36, 9.58, 22.115], [3.716, 6.077, 18.414], [1.01, 7.829, 22.536], [1.004, 0.833, 22.537], [5.11, 2.582, 22.115], [6.538, 0.265, 14.932], [1.008, 4.329, 22.536], [7.919, 4.364, 18.942], [3.817, 7.832, 22.478], [4.047, 9.292, 18.419], [10.359, 2.582, 22.113], [10.586, 10.25, 14.78], [5.503, 10.474, 18.047], [6.904, 0.76, 17.0], [6.584, 9.58, 20.716], [9.107, 6.083, 20.527], [4.519, 7.325, 15.261], [3.99, 1.137, 14.636], [6.623, 8.019, 14.59], [2.229, 8.968, 13.103], [1.277, 8.559, 14.789], [9.45, 8.913, 11.674], [4.826, 4.498, 11.101], [2.68, 4.358, 18.943], [5.279, 4.934, 15.083], [6.228, 5.266, 12.628], [7.468, 3.532, 14.786], [8.584, 6.324, 14.507], [4.512, 1.68, 9.914], [6.813, 1.86, 13.718]]}, "run_times": ["melt and quench of 2 cells with the learned potential PET-MAD, 64 runs (158 atoms): 2,682 to 5,552 s each on 4 vCPUs (AMD EPYC, Intel Xeon).", "r²SCAN relaxation, 128 runs (158 atoms): 75 to 1,528 s each on 16 vCPUs (AMD EPYC, Intel Xeon).", "HSE06 single point, 4 runs (158 atoms): 374 to 922 s each on 16 vCPUs (AMD EPYC, Intel Xeon)."]}